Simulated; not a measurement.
{"material": "amorphous Al₆₈Ti₁₉Ba₁₃ oxide", "family": "amorphous high-κ oxides", "design": {"base": "Al", "second": "Ba", "second_percent": 13, "third": "Ti", "third_percent": 19, "fourth": null, "fourth_percent": 0, "nitrogen": 0}, "nominal_atomic_percent": {"Al": 26.88, "Ba": 5.14, "O": 60.47, "Ti": 7.51}, "method": "One cell of this glass, which learned potentials quenched from the melt and DFT then relaxed. One cell's values scatter about the glass's. Springs kept the hot anions from pairing. So fast a quench leaves more disorder than a real glass has, and the composition may really crystallise or unmix. VASP then calculated the cells in r²SCAN+rVV10 at one k-point, without spin. A learned potential proposes how the ions follow a strain or a field, and directions in which it slides are pinned. That can leave one cell's modulus a fifth too high. The moduli are Voigt's averages, an upper bound. Neighbours are counted within 1.32 times the cation's usual distance to its three nearest anions, and their means are over the cations. The mean bond length averages each kind of bond's median. The formation energy is from the elements' crystals and molecules, with no correction. The electrons' responses are plain r²SCAN's. The spectrum is of independent electrons on a finer mesh, with the empty bands raised by HSE06's shift. Tauc's line is fitted where α is 30,000 to 200,000 per cm, and no gap is given where it ends well below the cells' lowest transitions. The index is at 633 nm, from ε∞ in a finite field, with that spectrum's dispersion.", "check_against_measurements": {"summary": "Against measurements on dense films and bulk glasses of oxides and oxynitrides, this method's mean error, and its root-mean-square error in a change, were: density 1% low and 5% (45 cases); Young's modulus 18% low and 21% (29 cases); index 1% high and 3% (34 cases); dielectric constant κ 3% low and 37% (76 cases); Tauc gap 13% low and 23% (31 cases, and 1 with no value). Over amorphous materials of all sorts, they were 1% high and 2% for 50 bond lengths, and 1% high and 13% for 53 coordination numbers. No formation energy or thermal conductivity was compared.", "properties": {"density": {"bar": "met", "least_change_taken_as_resolved": "12%"}, "Young's modulus": {"bar": "missed, with an error in a change of 21% (23% among films), against a bar of 11% and 64% for predicting no change", "least_change_taken_as_resolved": "26%"}, "refractive index": {"bar": "missed, with an error in a change of 4.1% among films, against a bar of 3.5% and 19% for predicting no change", "least_change_taken_as_resolved": "7%"}, "dielectric constant κ": {"bar": "missed, with an error in a change of 37% (45% among films), against a bar of 15% and 90% for predicting no change", "least_change_taken_as_resolved": "57%"}, "Tauc gap": {"bar": "missed, with an error in a change of 23%, against a bar of 9% and 39% for predicting no change", "least_change_taken_as_resolved": "26%"}, "mean bond length": {"bar": "missed, with an error in a change of 2.7% among films, against a bar of 2% and 22% for predicting no change", "least_change_taken_as_resolved": "4%"}, "mean coordination number": {"bar": "missed, with an error in a change of 13% (15% among films), against a bar of 10% and 69% for predicting no change", "least_change_taken_as_resolved": "17%"}}}, "atoms_in_the_cell": {"Al": 26, "Ba": 5, "O": 58, "Ti": 7}, "density_g_per_cm3": 3.812, "mean_coordination": 5.342, "mean_bond_length_angstrom": 2.064, "formation_energy_ev_per_atom": -3.275, "static_dielectric_constant": 13.075, "refractive_index": 1.822, "tauc_gap_ev": 4.414, "electronic_dielectric_constant": 3.235, "hse06_gap_between_levels_at_gamma_ev": 4.686, "failures": ["It gave no elastic constants. They came out unstable, which this method's noise can cause."], "structure_from_the_learned_potential": {"cubic_cell_side_angstrom": 10.497, "positions_angstrom": {"Al": [[4.581, 4.887, 2.619], [0.149, 6.402, 5.683], [8.07, 9.329, 9.849], [6.473, 3.28, 3.827], [6.055, 6.272, 5.211], [3.227, 0.895, 8.9], [6.393, 8.921, 7.095], [0.386, 7.872, 9.82], [0.873, 2.82, 8.884], [0.863, 1.755, 3.005], [8.254, 1.631, 8.437], [6.395, 3.706, 6.894], [0.875, 3.79, 5.738], [4.758, 6.332, 7.564], [9.303, 8.066, 1.795], [3.05, 5.794, 5.012], [1.698, 9.466, 1.864], [3.771, 1.654, 2.686], [10.434, 1.404, 6.125], [8.066, 8.201, 4.712], [9.833, 4.907, 3.07], [1.862, 7.064, 2.963], [3.956, 3.643, 8.512], [7.463, 0.823, 5.521], [7.387, 5.725, 2.63], [1.687, 5.655, 8.426]], "Ba": [[2.625, 8.8, 6.782], [6.19, 3.378, 0.262], [4.132, 7.179, 10.477], [5.247, 9.2, 3.235], [8.545, 5.819, 8.563]], "O": [[9.396, 7.583, 5.803], [0.403, 2.789, 7.164], [7.006, 0.679, 9.408], [0.475, 8.279, 2.457], [5.555, 4.823, 4.239], [9.195, 7.775, 10.423], [10.407, 3.372, 2.406], [0.398, 1.286, 1.174], [2.961, 8.263, 2.138], [5.902, 5.759, 1.716], [0.43, 5.53, 7.186], [6.002, 0.177, 6.514], [8.143, 1.878, 1.39], [10.231, 4.923, 4.806], [8.551, 4.39, 0.257], [4.368, 6.583, 5.808], [2.233, 0.403, 2.716], [4.215, 1.116, 4.389], [4.963, 5.044, 8.833], [8.711, 1.428, 6.671], [3.03, 6.611, 7.973], [5.236, 7.968, 7.993], [8.29, 9.718, 5.672], [9.011, 6.316, 2.238], [6.362, 8.14, 5.511], [6.608, 2.579, 5.48], [4.225, 2.195, 9.48], [7.119, 0.849, 3.758], [0.791, 3.663, 10.495], [7.913, 4.109, 3.151], [9.035, 9.949, 0.856], [3.361, 0.78, 7.133], [0.725, 2.256, 4.789], [1.238, 6.385, 9.961], [2.382, 2.81, 2.53], [0.261, 8.137, 8.07], [7.389, 3.191, 8.21], [0.409, 10.257, 6.443], [7.384, 6.627, 4.112], [1.0, 5.598, 2.427], [9.928, 0.66, 3.438], [3.413, 6.038, 3.327], [3.485, 4.722, 1.09], [4.7, 3.149, 6.97], [6.495, 5.474, 6.751], [6.42, 9.057, 0.308], [9.346, 10.297, 8.803], [2.26, 3.97, 8.534], [1.536, 1.171, 9.168], [4.834, 0.684, 1.508], [1.171, 9.32, 0.09], [2.48, 4.339, 5.608], [7.796, 8.603, 8.138], [5.071, 3.054, 2.675], [4.001, 9.969, 9.552], [9.66, 2.147, 9.458], [8.182, 8.876, 3.007], [1.644, 7.014, 4.863]], "Ti": [[5.504, 0.061, 10.407], [8.486, 0.397, 2.533], [9.476, 3.009, 0.764], [4.644, 1.453, 6.079], [1.791, 4.218, 1.442], [0.077, 0.374, 10.239], [9.56, 9.222, 7.136]]}}, "structure_relaxed_by_dft": {"cubic_cell_side_angstrom": 10.491, "positions_angstrom": {"Al": [[4.587, 4.865, 2.61], [0.136, 6.397, 5.684], [8.053, 9.354, 9.847], [6.488, 3.244, 3.82], [6.044, 6.27, 5.198], [3.226, 0.89, 8.895], [6.368, 8.929, 7.105], [0.377, 7.872, 9.806], [0.877, 2.823, 8.885], [0.874, 1.757, 3.019], [8.259, 1.623, 8.436], [6.396, 3.707, 6.899], [0.869, 3.8, 5.761], [4.745, 6.338, 7.554], [9.294, 8.066, 1.797], [3.048, 5.775, 5.002], [1.699, 9.461, 1.869], [3.777, 1.631, 2.703], [10.432, 1.406, 6.121], [8.049, 8.208, 4.707], [9.825, 4.896, 3.065], [1.859, 7.051, 2.958], [3.951, 3.649, 8.507], [7.456, 0.839, 5.521], [7.381, 5.716, 2.616], [1.677, 5.658, 8.412]], "Ba": [[2.6, 8.816, 6.725], [6.187, 3.36, 0.267], [4.123, 7.175, 10.466], [5.32, 9.159, 3.161], [8.498, 5.836, 8.591]], "O": [[9.372, 7.578, 5.785], [0.4, 2.779, 7.172], [7.015, 0.649, 9.407], [0.473, 8.277, 2.453], [5.575, 4.811, 4.217], [9.183, 7.791, 10.422], [10.409, 3.357, 2.416], [0.415, 1.271, 1.194], [2.962, 8.257, 2.15], [5.906, 5.733, 1.683], [0.421, 5.498, 7.173], [6.012, 0.19, 6.535], [8.149, 1.885, 1.38], [10.223, 4.919, 4.8], [8.55, 4.402, 0.275], [4.363, 6.575, 5.793], [2.238, 0.392, 2.746], [4.239, 1.085, 4.391], [4.955, 5.054, 8.825], [8.71, 1.429, 6.673], [3.014, 6.619, 7.948], [5.228, 7.967, 8.002], [8.284, 9.73, 5.648], [9.008, 6.321, 2.25], [6.36, 8.144, 5.529], [6.61, 2.581, 5.493], [4.223, 2.193, 9.466], [7.129, 0.913, 3.749], [0.797, 3.653, 0.008], [7.925, 4.111, 3.158], [9.023, 9.964, 0.853], [3.366, 0.779, 7.129], [0.731, 2.264, 4.795], [1.233, 6.388, 9.948], [2.394, 2.795, 2.533], [0.228, 8.111, 8.054], [7.379, 3.176, 8.224], [0.396, 10.253, 6.458], [7.317, 6.678, 4.055], [0.996, 5.589, 2.414], [9.928, 0.659, 3.452], [3.404, 6.004, 3.312], [3.497, 4.69, 1.075], [4.702, 3.151, 6.975], [6.495, 5.473, 6.738], [6.414, 9.04, 0.321], [9.345, 10.305, 8.798], [2.256, 3.975, 8.531], [1.541, 1.175, 9.176], [4.832, 0.674, 1.496], [1.166, 9.316, 0.091], [2.486, 4.317, 5.603], [7.787, 8.625, 8.134], [5.077, 3.029, 2.674], [3.988, 9.953, 9.554], [9.658, 2.145, 9.466], [8.181, 8.896, 3.0], [1.636, 6.994, 4.854]], "Ti": [[5.495, 0.049, 10.392], [8.49, 0.42, 2.53], [9.484, 3.021, 0.767], [4.652, 1.46, 6.082], [1.808, 4.205, 1.451], [0.079, 0.385, 10.235], [9.527, 9.217, 7.124]]}}, "run_times": ["melt and quench on the learned potential PET-MAD-S 1.6 (with VASP's single points, to correct its pressure), 6 runs (96 to 104 atoms): 2,881 to 5,459 s each on 4 vCPUs (AMD EPYC, Intel Xeon).", "r²SCAN+rVV10 relaxation in VASP, 6 runs (96 to 104 atoms): 477 to 2,025 s each on 16 vCPUs (AMD EPYC, Intel Xeon).", "r²SCAN response to a field in VASP, 4 runs (96 to 99 atoms): 684 to 1,458 s each on 16 vCPUs (AMD EPYC, Intel Xeon).", "r²SCAN+rVV10 force constants in VASP, 4 runs (96 to 99 atoms): 501 to 842 s each on 16 vCPUs (AMD EPYC, Intel Xeon).", "r²SCAN+rVV10 elastic constants in VASP, 5 runs (96 to 104 atoms): 812 to 1,211 s each on 16 vCPUs (AMD EPYC, Intel Xeon).", "HSE06 levels in VASP, 4 runs (96 to 99 atoms): 160 to 189 s each on 16 vCPUs (AMD EPYC).", "r²SCAN optical spectrum in VASP, 4 runs (96 to 99 atoms): 355 to 520 s each on 16 vCPUs (AMD EPYC).", "r²SCAN+rVV10 elastic constants in VASP, with no result: 829 s on 16 vCPUs (Intel Xeon)."]}